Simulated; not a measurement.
{"formula": "BaCu2GaSn", "space_group": "P4/nmm", "property": "electric field gradients and quadrupole couplings", "method": {"name": "r²SCAN", "program": "dft", "known_error": "In our tests on 74 crystals, 83 quadrupole couplings of various elements lay typically 10% from the measured ones, and within 25% four times in five, though small ones can be far off."}, "notes": ["The gradients are for atoms at rest. Vzz is the tensor's principal value of largest size. A coupling is the size of eQVzz/h, for the isotope's tabulated quadrupole moment Q (Stone, IAEA, INDC(NDS)-0833, 2021). A site's number counts its element's sites in the structure's order.", "Spin–orbit coupling is left out, which can move the gradients at and beside Sn. In our tests it moved some heavy elements' by next to nothing, and Bi's in Bi₂Se₃ by over half."], "caution": "Some of these results are doubtful; see the notes after them.", "structure": {"origin_choice": 2, "cell": {"a": 4.585, "c": 10.456}, "sites": [["Ba", "2c", 0.25, 0.25, 0.2367], ["Cu", "2a", 0.75, 0.25, 0], ["Cu", "2c", 0.25, 0.25, 0.6461], ["Ga", "2c", 0.25, 0.25, 0.8991], ["Sn", "2b", 0.75, 0.25, 0.5]], "relaxed_in": "r²SCAN", "starting_structure": "a calculated one from the Open Quantum Materials Database"}, "values": {"sites": {"Ba": {"Vzz_1e21_V_per_m2": -1.07, "asymmetry": 0.0, "isotope": "137Ba", "quadrupole_coupling_size_MHz": 6.08, "highest_NQR_line_MHz": 3.04}, "Cu1": {"Vzz_1e21_V_per_m2": 5.42, "asymmetry": 0.0, "Vzz_axis": "along c", "isotope": "63Cu", "quadrupole_coupling_size_MHz": 28.8, "highest_NQR_line_MHz": 14.4}, "Cu2": {"Vzz_1e21_V_per_m2": -0.78, "asymmetry": 0.0, "Vzz_axis": "along c (towards a neighbouring Ga)", "isotope": "63Cu", "quadrupole_coupling_size_MHz": 4.15, "highest_NQR_line_MHz": 2.08}, "Ga": {"Vzz_1e21_V_per_m2": -2.33, "asymmetry": 0.0, "isotope": "69Ga", "quadrupole_coupling_size_MHz": 9.63, "highest_NQR_line_MHz": 4.82}, "Sn": {"Vzz_1e21_V_per_m2": -19.3, "asymmetry": 0.0}}}, "ground_state": {"method": "r²SCAN", "program": "dft", "energy_above_hull_meV_per_atom": 134, "magnetic_order": "none"}, "notes_on_the_results": {"notes": ["At Cu2, a coarser mesh of k-points changes the gradient by 10%.", "By Löwdin's projections, Cu1's d orbitals hold 9.72 electrons, and dxy + dx²−y² − (dxz + dyz)/2 − dz² is −0.04, with z along the axis of Vzz; Cu2's d orbitals hold 9.74 electrons, and dxy + dx²−y² − (dxz + dyz)/2 − dz² is −0.01, with z along the axis of Vzz. These counts move charge from anions to cations, so they compare only between sites with like neighbours, and to about 0.03 electron. A positive imbalance makes Vzz more positive, but uneven p orbitals, which aren't counted, often outweigh it.", "At Ba, Ga and Sn, a coarser mesh of k-points may change the gradient by up to a quarter, or by 0.04 × 10²¹ V/m² where it is small."]}, "run_times": {"this_property": ["r²SCAN single point with electric field gradients (10 atoms, 1,800 k-points): 28 s on 16 vCPUs (Intel Xeon).", "r²SCAN single point with electric field gradients (10 atoms, 800 k-points): 76 s on 4 vCPUs (Intel Xeon).", "r²SCAN single point (10 atoms, 384 k-points): 52 s on 4 vCPUs (Intel Xeon).", "Together these used 16 vCPU-minutes."]}}